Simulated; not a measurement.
{"formula": "Zn3PI2Br", "space_group": "Pm", "property": "spin–orbit splittings at the band edges", "method": {"name": "r²SCAN with spin–orbit coupling", "program": "dft", "known_error": "In our tests on 11 semiconductors with no atom heavier than tellurium, r²SCAN's split-off energies were typically 5% under the measured ones (in Carrier and Wei, arXiv:cond-mat/0403409), while its gaps are usually too narrow, and its spin splittings have had only one test against measurement (Sakano et al., arXiv:1205.3005)."}, "notes": ["The bands, and so the gap, were made self-consistent with spin–orbit coupling, with no atom moved.", "The remaining notes are on the crystal's structure and ground state.", "The gap in r²SCAN+rVV10 is typically 20 to 30% too narrow, by our tests."], "values": {"r²SCAN_gap_without_the_coupling_eV": 2.22, "r²SCAN_gap_with_the_coupling_eV": 2.14, "valence_top_at": "Γ", "conduction_bottom_at": "Γ", "valence_spin_splitting_meV": 0, "valence_spin_splitting_coefficient_α_eV_Å": 0.07, "conduction_spin_splitting_meV": 0, "conduction_spin_splitting_coefficient_α_eV_Å": 0.06}, "structure": {"cell": {"a": 6.813, "b": 4.067, "c": 7.034, "beta": 90.21}, "sites": [["Zn", "1a", 0, 0, 0], ["Zn", "1a", 0.458, 0, 0.7277], ["Zn", "1b", 0.0316, 0.5, 0.5773], ["P", "1a", 0.1242, 0, 0.6985], ["I", "1a", 0.6214, 0, 0.0617], ["I", "1b", 0.6259, 0.5, 0.5343], ["Br", "1b", 0.1134, 0.5, 0.2024]], "relaxed_in": "r²SCAN+rVV10", "starting_structure": "a calculated one, made by putting other elements into a structure from the Materials Project or the Crystallography Open Database and relaxing it with the learned potential PET-OMat"}, "ground_state": {"method": "r²SCAN+rVV10", "program": "dft", "energy_above_hull_meV_per_atom": 10, "magnetic_order": "none"}, "notes_on_the_results": {"notes": ["Without the coupling, neither edge is a threefold level that lies clear of the other bands, so no split-off energy is given.", "Spins at the valence edge: the band's two branches lie within 1 meV of each other. Near Γ they part by 2αk, with a linear coefficient α of 0.07 eV Å along [1 0 2], under 0.05 along [0 1 0], and next to nothing at right angles to both. The spins mix Rashba's pattern with Dresselhaus's. Their component along any one axis makes up at most 58% of their squared length, with each direction of k weighted by its splitting squared. Rashba's pattern makes up 21% of the spins' squared length, with the same weights.", "Spins at the conduction edge: the band's two branches lie within 1 meV of each other. Near Γ they part by 2αk, with a linear coefficient α of 0.06 eV Å along [0 1 0], under 0.05 roughly along [3 0 −1], and next to nothing at right angles to both. The spins circle round the point at right angles to k, in Rashba's pattern. Their component along any one axis makes up at most 75% of their squared length, with each direction of k weighted by its splitting squared. Rashba's pattern makes up 90% of the spins' squared length, with the same weights."]}, "run_times": {"this_property": ["r²SCAN single point, 2 runs (7 atoms): 12 s (48 k-points) and 27 s (192 k-points) on 4 vCPUs (Intel Xeon Platinum 8259CL).", "r²SCAN single point with band energies, 2 runs (7 atoms, 48 k-points): 6 s (bands at 11 k-points) and 36 s (bands at 100 k-points) on 4 vCPUs.", "r²SCAN+SOC single point with band energies (7 atoms, 48 k-points, with a search for the band edges over many further k-points): 48 s on 16 vCPUs (Intel Xeon).", "Together these used 18 vCPU-minutes."]}}